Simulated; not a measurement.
{"formula": "Na3LiTh2Se6", "space_group": "C2/m", "property": "spin–orbit splittings at the band edges", "method": {"name": "r²SCAN with spin–orbit coupling", "program": "dft", "known_error": "In our tests on 11 semiconductors with no atom heavier than tellurium, r²SCAN's split-off energies were typically 5% under the measured ones (in Carrier and Wei, arXiv:cond-mat/0403409), while its gaps are usually too narrow, and its spin splittings have had only one test against measurement (Sakano et al., arXiv:1205.3005)."}, "notes": ["The bands, and so the gap, were made self-consistent with spin–orbit coupling, with no atom moved.", "The crystal has an inversion, which with time reversal keeps every level twofold, so no band's spins are split.", "Coordinates of k are in the reciprocal axes of the conventional cell.", "The remaining notes are on the crystal's structure and ground state.", "The gap in r²SCAN+rVV10 is typically 20 to 30% too narrow, by our tests."], "values": {"r²SCAN_gap_without_the_coupling_eV": 2.77, "r²SCAN_gap_with_the_coupling_eV": 2.74, "valence_top_at": "Γ", "conduction_bottom_at": "zone-boundary point k = (0, 1, 0)", "valence_spin_splitting_meV": 0, "valence_spin_splitting_coefficient_α_eV_Å": 0, "conduction_spin_splitting_meV": 0, "conduction_spin_splitting_coefficient_α_eV_Å": 0}, "structure": {"cell": {"a": 7.294, "b": 12.621, "c": 7.254, "beta": 109.54}, "sites": [["Na", "2a", 0, 0, 0], ["Na", "4g", 0, 0.3368, 0], ["Li", "2d", 0, 0.5, 0.5], ["Th", "4h", 0, 0.1671, 0.5], ["Se", "4i", 0.2407, 0, 0.7367], ["Se", "8j", 0.2478, 0.3311, 0.7362]], "relaxed_in": "r²SCAN+rVV10", "starting_structure": "a calculated one from the Alexandria database"}, "ground_state": {"method": "r²SCAN+rVV10", "program": "dft", "energy_above_hull_meV_per_atom": 9, "magnetic_order": "none"}, "notes_on_the_results": {"notes": ["Without the coupling, neither edge is a threefold level that lies clear of the other bands, so no split-off energy is given."]}, "run_times": {"this_property": ["r²SCAN single point, 2 runs (12 atoms): 10 s (36 k-points) and 20 s (5×5×5 k-mesh) on 4 vCPUs (AMD EPYC).", "r²SCAN single point with band energies (12 atoms, 36 k-points, bands at 84 k-points): 8 s on 16 vCPUs (AMD EPYC).", "r²SCAN single point with band energies (12 atoms, 36 k-points, bands at 16 k-points): 15 s on 4 vCPUs (AMD EPYC).", "r²SCAN+SOC single point with band energies (12 atoms, 36 k-points, with a search for the band edges over many further k-points): 15 s on 16 vCPUs (AMD EPYC).", "Together these used 9.1 vCPU-minutes."]}}